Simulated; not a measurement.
{"formula": "ThTi2O6", "space_group": "C2/c", "property": "large polarons", "method": {"name": "r²SCAN, by Fröhlich's model and Feynman's solution of it, from the band masses, the Born charges and the vibrations at Γ", "program": "dft", "known_error": "In our tests on six simple semiconductors and halides, the electrons' coupling lay within 20% of the value that follows from measurements in five (listed by Devreese, arXiv:cond-mat/0004497) and was half of it in CuCl (whose measured phonon we took from memory), and holes, edges of d or f bands and compounds of Pb, Bi or Po weren't tested."}, "notes": ["Spin–orbit coupling is left out. Where an edge is made of the levels of Th, other than s levels, it can change that carrier's mass severalfold, and the other values change with the mass.", "Masses are in electron masses, at the polar phonons' energy from each band edge, and α is the Fröhlich coupling. The model leaves out short-range forces, which can trap a carrier whatever its α.", "Here k is in the reciprocal vectors of the cell that is given.", "The remaining notes are on the crystal's structure and ground state.", "In a wide-gap oxide of Ti, V, Nb, Ta, Mo or W, the gap in r²SCAN is typically 0 to 15% below the measured edge of absorption, by our tests."], "values": {"electron_frohlich_coupling": 4.8, "electron_polaron_binding_meV": 392, "electron_polaron_mass_m_e": null, "hole_frohlich_coupling": null, "hole_polaron_binding_meV": null, "hole_polaron_mass_m_e": null, "mean_longitudinal_polar_phonon_meV": 77}, "structure": {"cell": {"a": 10.824, "b": 8.594, "c": 5.199, "beta": 115.1}, "sites": [["Th", "4e", 0, 0.1904, 0.25], ["Ti", "8f", 0.2308, 0.4182, 0.9409], ["O", "8f", 0.1369, 0.0413, 0.6524], ["O", "8f", 0.1406, 0.2577, 0.0317], ["O", "8f", 0.1395, 0.411, 0.5326]], "relaxed_in": "r²SCAN", "starting_structure": "a measured one from the Crystallography Open Database"}, "ground_state": {"method": "r²SCAN", "program": "dft", "energy_above_hull_meV_per_atom": 2, "magnetic_order": "none"}, "notes_on_the_results": {"notes": ["ε∞ is 5.24 and ε₀ is 34.1, and 1/ε∞ − 1/ε₀, as a mean over directions, is 0.161. The longitudinal polar modes that screen most lie between 44 and 100 meV.", "Electrons, at a point near k = (0.44, 0.03, −0.38): the conductivity mass is 5.5, and α uses ⟨√m⟩² = 4.7. Summed over the polar modes, α is 4.80, and with a mean phonon of 76 meV the length √(ħ/2mω) is 3.3 Å. The polaron is bound by 392 meV, and its mass is 23. With the band's anisotropy, the coupling adds to the polaron's mass, to first order, as α = 5.65 would in a round band. By direction and band, the masses run from about 1.6 to 9.0 or more, so one mass stands for them only roughly. The polaron's mass counts as no value, since at so strong a coupling it rises steeply with any error in α, and the carrier may trap itself. Many carriers would lie further from the edge than the band was followed, so the conductivity mass and the polaron's mass are rough. Another valley at the zone-boundary point k = (0.5, 0.5, 0), 0.08 eV further from the gap, is left out.", "Holes, at a point near k = (0.5, 0.04, −0.04): the conductivity mass is 4.5, and α uses ⟨√m⟩² = 4.7. Summed over the polar modes, α is 4.77, and with a mean phonon of 76 meV the length √(ħ/2mω) is 3.3 Å. The polaron is bound by 390 meV, and its mass is 20. With the band's anisotropy, the coupling adds to the polaron's mass, to first order, as α = 5.92 would in a round band. By direction and band, the masses run from about 1.6 to 11 or more, so one mass stands for them only roughly. The polaron's mass is unsure, since at so strong a coupling it rises steeply with any error in α, and the carrier may trap itself. Many carriers would lie further from the edge than the band was followed, so the conductivity mass and the polaron's mass are rough. None of these numbers for the holes counts as a value, since in r²SCAN another valley, or a flat stretch of the band, lies within 0.05 eV of their edge, and the model leaves that out.", "Each band within 0.12 eV of an edge is calculated out to 0.4 Å⁻¹ from it, and interpolated smoothly between the calculated directions. The conductivity mass is from the carriers' mean squared speed in those bands, by Boltzmann's weights. Their kT is set to two fifths of the phonons' energy, so that a parabolic band's current would be carried at that energy.", "For the coupling and the range of masses, a band is taken as a parabola in each direction, which understates α and the polaron's mass where it flattens further out. Where it doesn't reach the phonons' energy, the parabola is fitted where it comes nearest to that, and is rough. In the coupling, a split-off band counts by its Boltzmann factor at 300 K, or is left out if it's over 0.04 eV away and flat in some direction. A polaron's mass is the conductivity mass times the factor that Feynman's whole solution gives for the ellipsoid that best fits its band."]}, "run_times": {"this_property": ["r²SCAN DFPT Γ-point phonons, permittivity and Born charges with their ground state (18 atoms, 45 k-points, further k-points of its own for the field's response): 24 s on 16 vCPUs (AMD EPYC).", "r²SCAN single point with band energies, 2 runs (18 atoms, 45 k-points, bands at 393 k-points): 21 to 24 s each on 16 vCPUs (AMD EPYC).", "r²SCAN single point with band energies, 5 runs (18 atoms, 45 k-points): from 6 s (bands at 1 k-point) to 13 s (bands at 8 k-points) on 4 vCPUs (AMD EPYC), summing to 38 s.", "Together these used 21 vCPU-minutes."]}}